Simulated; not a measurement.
{"formula": "CoCO3", "space_group": "R-3c", "property": "lattice thermal conductivity", "of": {"temperature_K": 600}, "method": {"name": "the phonons' Boltzmann equation with three-phonon, four-phonon and isotope scattering but none by spins, and wave-like tunnelling between branches, on forces from r²SCAN+U", "program": "The DFT code, phono3py 4.13 and FourPhonon 1.3, with our own scripts for the force constants", "known_error": "In our test of r²SCAN near 300 K on 44 crystals that are bonded in three dimensions, it lay typically 13% above single crystals' measured values and 50% above polycrystals', and one in ten was off by a factor of 2. None of those was a metal or a magnet, or held hydrogen."}, "notes": ["Those differ slightly, which adds to the error of any difference between the runs, and can by itself fail a check.", "The conductivity is a mean over directions, for the perfect lattice as it is at 0 K, whether or not that survives to this temperature.", "The force constants were fitted to the forces in 96 randomly displaced supercells, with Born charges found by perturbation theory with PBEsol+U, on the crystal as relaxed in that, with a U of 3.32 eV on Co.", "The forces are those of the antiferromagnetic state that was calculated, at 0 K. Heat that the spins carry is left out, and so is their scattering of phonons. That scattering would lower the lattice's part, above all where the spins are disordered. In our test at 300 K, MnF₂, MnO and MnTe, and NiO and Fe₂O₃ with a U, came out at 0.7 to 1.4 times their measured conductivities, but Cr₂O₃ at 3.4 times.", "The strongest bonds set the cubic forces' share, which says little of a loosely held atom.", "The carriers' medians are weighted by the heat that each mode carries, and that of the free path needn't be the product of the other two. These medians follow whichever modes still carry the heat, so more scattering can raise them.", "Branches are counted from the lowest at each wavevector.", "The phonons' mesh has 1,089 wavevectors, and a listed mode's share of the heat is that of all its equivalent wavevectors together. The modes nearest Γ also stand for the longer waves that the mesh misses, so their shares, and those of the lowest frequencies, depend on the mesh.", "Tunnelling between branches is in the conductivity, and is left out of the shares of the heat and of the medians.", "The grains' walls are taken to scatter every phonon. The values by axis within one grain have the bulk crystal's tunnelling.", "The heat capacity and the diffusivity too are the vibrations' alone.", "Wavevectors q are in the reciprocal axes of the conventional cell.", "The remaining notes are on the crystal's structure and ground state.", "In our tests on oxides, the gap in r²SCAN with a U missed measured ones by 0.5 eV on average, and was about as often too wide as too narrow.", "r²SCAN+U can choose the wrong magnetic order, or give one to a crystal that really has none."], "values": {"conductivity_W_per_m_K": 5.0, "isotopically_pure_conductivity_W_per_m_K": 5.1, "conductivity_in_100_nm_grains_W_per_m_K": 4.3, "conductivity_by_axis_within_one_100_nm_grain_W_per_m_K": {"a": 4.4, "b": 4.4, "c": 4.1}, "frequency_below_which_heat_is_carried_in_100_nm_grains_cm-1": {"50%": 122, "90%": 267}, "percent_of_heat_by_the_lowest_three_branches_in_100_nm_grains": 68, "lattice_thermal_diffusivity_mm2_per_s": 1.4, "isochoric_heat_capacity_MJ_per_m3_K": 3.64, "heat_carriers": {"median_free_path_nm": 8.2, "median_speed_km_per_s": 3.6, "median_lifetime_ps": 2.1, "percent_of_heat_capacity_that_carries_half_the_heat": 2.0}, "frequency_below_which_heat_is_carried_cm-1": {"50%": 109, "90%": 252}, "percent_of_heat_by_frequency_cm-1": {"0 to 50": 16, "50 to 100": 27, "100 to 150": 26, "150 to 200": 13, "200 to 250": 8, "250 to 300": 4, "300 to 350": 1, "over 350": 5}, "percent_of_heat_by_branch": {"1": 23, "2": 24, "3": 26, "4": 5, "5": 3, "6": 2, "7 to 30": 17}, "modes_that_carry_the_most_heat": [{"branch": 3, "at": "q = (0, 0, 1/3)", "equivalent_wavevectors": 2, "frequency_cm-1": 45, "speed_km_per_s": 5.9, "lifetime_ps": 32, "percent_of_heat": 4.0}, {"branch": 3, "at": "q = (1/11, 0, 0)", "equivalent_wavevectors": 6, "frequency_cm-1": 60, "speed_km_per_s": 7.8, "lifetime_ps": 6.6, "percent_of_heat": 3.8}, {"branch": 2, "at": "q = (1/11, 0, 0)", "equivalent_wavevectors": 6, "frequency_cm-1": 33, "speed_km_per_s": 4.5, "lifetime_ps": 17, "percent_of_heat": 3.2}, {"branch": 3, "at": "q = (0, 1/11, 1/3)", "equivalent_wavevectors": 6, "frequency_cm-1": 70, "speed_km_per_s": 6.6, "lifetime_ps": 6.1, "percent_of_heat": 2.2}, {"branch": 2, "at": "q = (1/11, 0, 1/3)", "equivalent_wavevectors": 6, "frequency_cm-1": 38, "speed_km_per_s": 3.6, "lifetime_ps": 20, "percent_of_heat": 2.1}, {"branch": 1, "at": "q = (1/11, 0, 1/3)", "equivalent_wavevectors": 6, "frequency_cm-1": 36, "speed_km_per_s": 3.6, "lifetime_ps": 16, "percent_of_heat": 1.7}, {"branch": 1, "at": "q = (0, 1/11, 1/3)", "equivalent_wavevectors": 6, "frequency_cm-1": 40, "speed_km_per_s": 3.8, "lifetime_ps": 14, "percent_of_heat": 1.6}, {"branch": 3, "at": "q = (1/11, 1/11, 1/3)", "equivalent_wavevectors": 12, "frequency_cm-1": 109, "speed_km_per_s": 7.0, "lifetime_ps": 2.1, "percent_of_heat": 1.4}], "heat_capacity_weighted_anharmonic_linewidth_percent_of_frequency": 2.6, "cubic_forces_at_classical_thermal_displacements_percent_of_harmonic": 17, "four_phonon_percent_of_heat_carrying_phonons_scattering": 14, "tunnelling_percent_of_conductivity": 9}, "structure": {"cell": {"a": 4.673, "c": 14.862}, "sites": [["Co", "6b", 0, 0, 0], ["C", "6a", 0, 0, 0.25], ["O", "18e", 0.275, 0, 0.25]], "relaxed_in": "r²SCAN+U (U = 2.3 eV on Co)", "starting_structure": "a measured one from the Crystallography Open Database"}, "ground_state": {"method": "r²SCAN+U", "program": "dft", "energy_above_hull_meV_per_atom": 0, "magnetic_order": "antiferromagnetic"}, "notes_on_the_results": {"notes": ["The conductivity is the same in every direction, to within 0.1%.", "The conductivity would be 24% higher without four-phonon scattering, and 1% higher in the relaxation-time approximation.", "Our own correction for the longest sound waves, which phono3py's mesh samples poorly, gives 9% of the conductivity.", "Tunnelling isn't calculated again for the mean values without four-phonon scattering, with one isotope of each element and in grains, but is held at 0.44 W/(m K).", "By the fitted force constants, the lowest optical mode at Γ is 178 cm⁻¹, moving the atoms mostly along c, with 52% of its kinetic energy on O and 41% on Co; and the lowest mode of the waves that double the cell, at q = (0, 0, 3/2), is 118 cm⁻¹, moving the atoms mostly perpendicular to c, with 50% of its kinetic energy on Co and 40% on O.", "A separate calculation of its harmonic spectrum, by frozen waves, found no imaginary mode at its own wavevectors."]}, "run_times": {"this_property": ["Drawing of randomly displaced supercells: 1 s on 4 vCPUs (Intel Xeon).", "r²SCAN+U single point, 89 runs (spin-polarised): from 11 s (30 atoms, 18 k-points) to 3.1 min (50 atoms, 9 k-points) on 16 vCPUs (AMD EPYC), summing to 40 min.", "r²SCAN+U single point, 10 runs (30 atoms, spin-polarised): from 29 s (9 k-points) to 42 s (12 k-points) on 4 vCPUs (AMD EPYC), summing to 6.2 min.", "r²SCAN+U single point (40 atoms, 12 k-points, spin-polarised): 5.2 min on 16 vCPUs (AMD EPYC).", "PBEsol+U single point, 5 runs (10 atoms, spin-polarised): from 6 s (100 k-points) to 15 s (448 k-points) on 4 vCPUs (AMD EPYC), summing to 41 s.", "PBEsol+U search for the lowest filling of the orbitals, 2 runs (10 atoms, 25 k-points, spin-polarised, light settings): 3 to 7 s each on 4 vCPUs (AMD EPYC).", "PBEsol+U relaxation (10 atoms, 100 k-points, spin-polarised, 6 steps): 8 s on 4 vCPUs (AMD EPYC).", "PBEsol+U single point with band energies (10 atoms, 448 k-points, bands at 139 k-points, spin-polarised): 13 s on 16 vCPUs (AMD EPYC).", "PBEsol+U single point with band energies (10 atoms, 448 k-points, bands at 51 k-points, spin-polarised): 14 s on 4 vCPUs (AMD EPYC).", "PBEsol+U DFPT permittivity and Born charges with their ground state (10 atoms, 196 k-points, 256-point k-mesh for the field's response in a reduced basis, 840-point k-mesh for the sum of the electric susceptibility, spin-polarised): 1.9 min on 16 vCPUs (AMD EPYC).", "phono3py and FourPhonon, phonon Boltzmann transport with three-phonon scattering and randomly sampled four-phonon processes, after a fit of force constants to given forces (10 atoms, 1,089 three-phonon q-points): 4.3 min on 16 vCPUs (AMD EPYC).", "Together these used 14 vCPU-hours."]}}